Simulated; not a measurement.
{"formula": "LaHg2", "space_group": "P6/mmm", "property": "electric field gradients and quadrupole couplings", "method": {"name": "r²SCAN", "program": "dft", "known_error": "These runs use the DFT code's usual PAW data, as the ground state did."}, "notes": ["The gradients are for atoms at rest. Vzz is the tensor's principal value of largest size. A coupling is the size of eQVzz/h, for the isotope's tabulated quadrupole moment Q (Stone, IAEA, INDC(NDS)-0833, 2021).", "Spin–orbit coupling is left out, which can move the gradients at and beside Hg. In our tests it moved some heavy elements' by next to nothing, and Bi's in Bi₂Se₃ by over half.", "We haven't compared a gradient at Hg with measurement, so the known error doesn't cover it.", "The gradients are those of the magnetic state, whose order, uneven filling of the orbitals or slight distortion can give a site a gradient or an asymmetry that the structure's symmetry forbids. Where it makes a site's atoms differ, the largest is given. An NQR line leaves out the hyperfine field of that order, which would split it.", "The remaining notes are on the crystal's structure and ground state.", "A measured crystal that otherwise matches it is reported with a distortion to a lower symmetry, which the calculated one lacks."], "caution": "Some of these results are doubtful; see the notes after them.", "values": {"sites": {"La": {"Vzz_1e21_V_per_m2": 6.32, "asymmetry": 0.0, "isotope": "139La", "quadrupole_coupling_size_MHz": 31.5, "highest_NQR_line_MHz": 6.75}, "Hg": {"Vzz_1e21_V_per_m2": 30.9, "asymmetry": 0.0, "Vzz_axis": "along c", "isotope": "201Hg", "quadrupole_coupling_size_MHz": 289, "highest_NQR_line_MHz": 145}}}, "structure": {"cell": {"a": 5.021, "c": 3.645}, "sites": [["La", "1a", 0, 0, 0], ["Hg", "2d", "1/3", "2/3", 0.5]], "relaxed_in": "r²SCAN", "starting_structure": "a measured one from the Crystallography Open Database"}, "ground_state": {"method": "r²SCAN", "program": "dft", "energy_above_hull_meV_per_atom": 0, "magnetic_order": "ferromagnetic"}, "notes_on_the_results": {"notes": ["At La, a coarser mesh of k-points may change the gradient by up to a quarter, or by 0.04 × 10²¹ V/m² where it is small.", "The remaining notes are on the crystal's structure and ground state.", "The crystal's relaxation began in space group P-3m1 with 3 atoms in the primitive cell, and ended within 0.03 Å of the higher symmetry of space group P6/mmm.", "DFT often gives a metal weak moments that the real one lacks, so this one's may not be real."]}, "run_times": {"this_property": ["r²SCAN single point with electric field gradients (3 atoms, 15,004 k-points, spin-polarised): 49 s on 16 vCPUs (Intel Xeon).", "r²SCAN single point with electric field gradients on a coarser k-mesh as a check (3 atoms, 5,632 k-points, spin-polarised): 2.0 min on 4 vCPUs (Intel Xeon).", "Together these used 21 vCPU-minutes."]}}